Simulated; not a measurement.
{"formula": "AuGaI2Br2", "space_group": "P1", "property": "refractive index and optical absorption", "method": {"name": "r²SCAN+rVV10 by independent particles, moved to HSE06's gap, without excitons, local fields, phonons or spin–orbit coupling", "program": "dft", "known_error": "In our tests on 54 crystals with direct gaps over 1.2 eV, it missed the refractive index measured below the gap by 3% on average, while Abbe numbers were about a quarter too high, and absorption near the edge was often only half the measured."}, "notes": ["Local fields would lower the index and the absorption most for light polarised perpendicular to its layers. In our tests on four layered semiconductors, that index less the one within the layers was 0.2 to 0.6 too high, so a large birefringence may be half the real one, and a small one many times too small or of the wrong sign. If p, d or f levels of Au and I form a band edge, spin–orbit coupling mixes them, which can brighten a weak or forbidden transition, though not one that parity forbids, and can shrink the spread between polarisations.", "The onsets share the error of HSE06's gap. In our tests on 31 oxides and halides of Zn, Cd, Ga, In, Ge, Sn or Sb, HSE06's gap was nearly always narrower than the measured one, by 0.55 eV on average.", "Coordinates of k are in the reciprocal axes of the conventional cell.", "The remaining notes are on the crystal's structure and ground state.", "In our tests on compounds of Rh, Ir, Pd, Pt or Au with oxygen or a halogen, the gap in r²SCAN+rVV10 was typically 30 to 50% narrower than HSE06's, which may itself be too wide."], "caution": "The crystal's structure or ground state is in some doubt; see the notes after the results.", "values": {"refractive_index_at_long_wavelengths": 2.07, "electronic_permittivity": 4.3, "refractive_index_at_589_nm": 2.16, "refractive_index_at_589_nm_by_polarisation": {"at 24° from c": 2.03, "at 39° from a": 2.13, "at 48° from b": 2.31}, "birefringence_at_long_wavelengths": 0.241, "birefringence_at_589_nm": 0.282, "abbe_number": 17, "onset_of_direct_absorption_at_1_per_μm_eV": 3.64, "onset_above_band_gap_eV": 0.33, "onset_of_direct_absorption_at_10_per_μm_eV": 3.92, "direct_absorption_at_589_nm_per_μm": 0, "efficiency_of_an_ideal_solar_cell_0.5_μm_thick_by_direct_absorption_percent": 0.8}, "structure": {"cell": {"a": 5.941, "b": 5.818, "c": 7.292, "alpha": 71.2, "beta": 64.74, "gamma": 91.39}, "sites": [["Au", "1a", 0, 0, 0], ["Ga", "1a", 0.4111, 0.7612, 0.5212], ["I", "1a", 0.7662, 0.5672, 0.298], ["I", "1a", 0.9946, 0.4283, 0.753], ["Br", "1a", 0.3013, 0.0677, 0.2964], ["Br", "1a", 0.5229, 0.8879, 0.7484]], "relaxed_in": "r²SCAN+rVV10", "starting_structure": "a calculated one from the Open Quantum Materials Database"}, "ground_state": {"method": "r²SCAN+rVV10", "program": "dft", "energy_above_hull_meV_per_atom": 63, "magnetic_order": "none"}, "notes_on_the_results": {"notes": ["Every transition is moved up by 0.73 eV, which makes the least direct gap 3.44 eV, as in HSE06. The band gap in HSE06 is 3.31 eV, and without phonons nothing is absorbed between the two.", "The transition across r²SCAN+rVV10's least direct gap, at the zone-boundary point k = (0.5, −0.5, 0), is weak: its Kane energy 2|p|²/m is 0.13 eV, as a mean over polarisations. The first transition at that point whose mean Kane energy is 1 eV or more lies 1.45 eV higher.", "Some polarisation reaches 1 per μm at 3.61 eV, and at 3.78 eV all of them do, a spread of 0.17 eV. The first polarisation lies at 41° from a and the last at 22° from b, 77° apart.", "Up to 10 eV, the mean ε₂, smoothed by 0.1 eV, has a peak of 6.2 at 7.0 eV.", "Spin–orbit coupling, which is left out, narrows the band gap by 0.05 eV, but hardly changes the least direct one.", "The remaining notes are on the crystal's structure and ground state.", "The crystal's relaxation moved far from the starting structure."]}, "run_times": {"this_property": ["HSE06 single point with band energies (6 atoms, 48 k-points, bands at 5 k-points): 20 s on 16 vCPUs (Intel Xeon).", "r²SCAN+rVV10 single point with independent-particle optics (6 atoms, 96 k-points, 48-point k-mesh for the optics, 77 bands, k·p interpolation between the k-points): 85 s on 4 vCPUs (Intel Xeon).", "r²SCAN+rVV10 single point with independent-particle optics (6 atoms, 96 k-points, 1 k-point for the optics, 16 empty bands): 68 s on 4 vCPUs (Intel Xeon).", "Together these used 16 vCPU-minutes."]}}